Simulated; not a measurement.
{"formula": "Zr2FeGe2", "space_group": "P4/mbm", "property": "orbital make-up of the electronic states", "method": {"name": "r²SCAN, with Löwdin's projections of the states", "program": "our DFT code", "known_error": "In our tests on 61 crystals, our DFT code and VASP agreed within 0.05 eV on a centre and 1 point on a share nine times in ten, but another choice of orbitals often changes a share by 10 to 60% of itself, and typically moves a centre by 0.1 eV, or by 0.3 for an early metal's d and 0.7 for a metal's p."}, "notes": ["Our DFT code projects the states on free atoms' orbitals, made orthogonal by Löwdin's method, and our own script averages over energy, so counts and shares are approximate.", "A shell's centre is the mean energy of the middle 80% of its filled states, over all its element's atoms, and its marks are the means around their 10% and 90% points. Its count includes its share of the bonds, so a formally empty shell has one too.", "Energies are from the Fermi level, and states are counted down to −12 eV, or −17 for Zr 4d, Ge 4s and Ge 4p. A shell may have gaps between its marks, so its centre is a mean and needn't be a level. Weight in a distant band can pull a mark far out, and the centre too.", "Densities of states are of both spins, and are converged to about 5%, except beside narrow peaks and in dips. Those at the Fermi level are averaged over about 0.1 eV, so beside a steep edge they take in its tail.", "The rest of the states lies in shells that aren't named, such as most elements' outer s, or in no orbital, as between the atoms. Most metals' empty p shells aren't projected on, so their neighbours' counts and shares take in part of that weight.", "The remaining notes are on the crystal's structure and ground state.", "r²SCAN puts the magnetic metals Cr, Fe and Co too low in energy beside many of their compounds, so one that has been made can seem unstable, most of all where that element is among its competing phases.", "r²SCAN can give a metal moments that are too large, or that the real one lacks, and can choose the wrong order."], "values": {"filled_shells": {"Zr 4d": {"electrons_per_atom": 3.2, "centre_eV": -2.28, "lower_mark_eV": -6.5, "upper_mark_eV": -0.5}, "Fe 3d": {"electrons_per_atom": 6.7, "centre_eV": -2.45, "lower_mark_eV": -4.0, "upper_mark_eV": -0.6}, "Ge 4s": {"electrons_per_atom": 1.3, "centre_eV": -9.45, "lower_mark_eV": -11.2, "upper_mark_eV": -6.0}, "Ge 4p": {"electrons_per_atom": 3.0, "centre_eV": -3.48, "lower_mark_eV": -6.3, "upper_mark_eV": -1.5}}, "states_at_the_fermi_level_per_eV_per_atom": 0.32, "mean_states_per_eV_per_atom_in_ranges_from_the_fermi_level": {"−1.5 to 0 eV": 0.69, "−0.3 to 0 eV": 0.35, "0 to 0.3 eV": 0.32, "0 to 1.5 eV": 0.53}, "shares_at_the_fermi_level_percent": {"Zr 4d": 44, "Fe 3d": 42, "Ge 4p": 10, "Ge 4s": 1, "the rest": 4}, "states_at_the_fermi_level_per_eV_per_atom_of_its_element": {"Zr 4d": 0.35, "Fe 3d": 0.66, "Ge 4s": 0.005, "Ge 4p": 0.078}}, "structure": {"cell": {"a": 6.64, "c": 3.953}, "sites": [["Zr", "4g", 0.1746, 0.6746, 0], ["Fe", "2b", 0, 0, 0.5], ["Ge", "4h", 0.3675, 0.8675, 0.5]], "relaxed_in": "r²SCAN", "starting_structure": "a calculated one from the Alexandria database"}, "ground_state": {"method": "r²SCAN", "program": "our DFT code", "energy_above_hull_meV_per_atom": 70, "magnetic_order": "antiferromagnetic"}, "notes_on_the_results": {"notes": ["Within 1.5 eV of the Fermi level the density of states, per eV and atom and averaged over about 0.1 eV, is highest (1.28) at −0.70 eV. It stays above half of that from −1.23 to −0.38 eV. Within 1.5 eV of the Fermi level it is lowest (0.24) at +0.30 eV.", "The remaining notes are on the crystal's structure and ground state.", "Another structure of this formula, one from Alexandria in space group C2/m, lies 33 meV per atom below the crystal."]}, "run_times": {"this_property": ["Our DFT code, r²SCAN single point with density of states (10 atoms, 324 k-points, 1,700-point k-mesh for the density of states, spin-polarised): 57 s on 16 vCPUs (Intel Xeon)."]}}